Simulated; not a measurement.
{"formula": "CsBC3BrF9", "space_group": "P2_13", "property": "surface energy and band edges", "of": {"face": "(1 1 0)", "termination": "F (out of CF), with half a plane of F at 0.33 Å, half a plane of F at 0.61 Å, half a plane of F at 0.90 Å, F at 1.02 Å, C (out of CF) at 1.23 Å and C at 1.41 Å beneath it as cut"}, "method": {"name": "r²SCAN on a slab, with HSE06 for the band edges that are marked so", "program": "dft", "known_error": "In our tests on ten faces, ionisation energies were on average 0.4 eV off in HSE06 and 0.8 in r²SCAN, and up to 1.1 and 1.7 too low (MgO), and seven faces' affinities 0.3 and 0.4 eV off on average, and up to 0.9 and 1.2; the surface energy is untested."}, "notes": ["The band edges are the crystal's own, and leave out the face's states in the gap.", "The cut isn't flat, but goes round some atoms.", "The cut breaks 7.3 Cs–F (3.21 to 3.41 Å) and 1.5 Cs–Br (3.71 Å) bonds per nm², for the two new faces together.", "The slab is bare and stoichiometric. A learned potential (PET-OMat) chose its cut and starting positions, from which r²SCAN relaxed it, with its middle held. A reconstruction may have been missed.", "The remaining notes are on the crystal's structure and ground state.", "The gap of a halide in r²SCAN is typically 25 to 35% too narrow, by our tests."], "caution": "Some of these results are doubtful; see the notes after them.", "structure": {"cell": {"a": 9.842}, "sites": [["Cs", "4a", 0.048, 0.048, 0.048], ["B", "4a", 0.5096, 0.5096, 0.5096], ["C", "12b", 0.0129, 0.9278, 0.6433], ["Br", "4a", 0.6297, 0.6297, 0.6297], ["F", "12b", 0.0094, 0.7361, 0.9507], ["F", "12b", 0.051, 0.3054, 0.8472], ["F", "12b", 0.0933, 0.193, 0.3599]], "relaxed_in": "r²SCAN", "starting_structure": "a measured one from the Crystallography Open Database", "slab": {"atoms": 180, "thickness_A": 20.9, "surface_cell": {"a": 9.84, "b": 13.92, "gamma": 90.0}}}, "values": {"surface_energy_J_per_m2": 0.08, "ionisation_energy_eV": 7.95, "electron_affinity_eV": 1.26, "ionisation_energy_hse06_eV": 8.58, "electron_affinity_hse06_eV": 0.95, "gap_at_face_eV": 6.08, "filled_surface_states_above_valence_top_eV": 0.5, "empty_surface_states_below_conduction_bottom_eV": 0.11, "tensile_surface_stress_averaged_over_directions_N_per_m": 0.0, "outer_atoms_move_out_from_slab_middle_A": {"F": 0.01}}, "ground_state": {"method": "r²SCAN", "program": "dft", "energy_above_hull_meV_per_atom": 368, "magnetic_order": "none"}, "notes_on_the_results": {"notes": ["The face is weakly bound and r²SCAN lacks long-range dispersion forces, so its surface energy may be too low.", "The lowest of the face's empty states lies only 1.37 eV under the vacuum level, and so may reach well outside the face.", "The gap is wider than any in our tests, so the band edges may be off by more than in those."]}, "run_times": {"this_property": ["The learned potential PET-OMat, first guess at the structure, which DFT may not use (60 atoms): 15 s on 4 vCPUs (AMD EPYC).", "The learned potential PET-OMat, screening and relaxations of candidate slabs, 5 runs: from 8 s (at most 128 atoms) to 9.1 min (at most 200 atoms, 1 face) on 16 vCPUs, summing to 29 min.", "r²SCAN relaxation in a fixed cell, 6 runs (cell with vacuum): from 82 s (120 atoms, 4 k-points, 7 steps) to 7.2 min (300 atoms, 2 k-points, 7 steps) on 16 vCPUs (Intel Xeon), summing to 22 min.", "r²SCAN single point, 11 runs: from 15 s (60 atoms, 3×3×3 k-mesh) to 5.0 min (300 atoms, 3 k-points, cell with vacuum) on 16 vCPUs (Intel Xeon), summing to 22 min.", "r²SCAN single point (60 atoms, 18 k-points): 74 s on 4 vCPUs (Intel Xeon).", "r²SCAN single point with band energies, 4 runs: from 12 s (60 atoms, 3×3×3 k-mesh, bands at 1 k-point) to 14 min (300 atoms, 3 k-points, bands at 9 k-points, cell with vacuum) on 16 vCPUs (Intel Xeon), summing to 28 min.", "r²SCAN single point with band energies (60 atoms, 2×2×2 k-mesh, bands at 1 k-point): 45 s on 4 vCPUs (Intel Xeon).", "HSE06 single point (60 atoms, 2×2×2 k-mesh): 23 s on 32 vCPUs (AMD EPYC).", "HSE06 single point, 3 runs (cell with vacuum): from 4.1 min (120 atoms, 2 k-points) to 8.3 min (180 atoms, 2 k-points) on 16 vCPUs (Intel Xeon), summing to 17 min.", "Together these used 32 vCPU-hours.", "These runs were for 3 cuts of its faces together."]}}